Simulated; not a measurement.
{"formula": "YAgHgCd", "space_group": "F-43m", "property": "Bader charges", "method": {"name": "r²SCAN, with Bader's analysis of the density", "program": "our DFT code", "known_error": "In our tests on over 100 crystals, our DFT code's and VASP's mean charges of an element differed by 0.01 e in the median, and by about 0.3 e at most, in perchlorates, where our DFT code's match a calculation with all the electrons."}, "notes": ["A Bader charge is not an oxidation state: in a salt it's usually smaller, and in an alloy it also counts how the atoms share the space.", "Our own script averages the atoms' charges, and gives any maximum of the density on a bond between two like atoms of a non-metal or metalloid to those atoms.", "Electrons between the atoms, as in an electride, count as an atom's unless the density has a maximum there.", "The values leave out spin–orbit coupling."], "structure": {"cell": {"a": 7.027}, "sites": [["Y", "4a", 0, 0, 0], ["Ag", "4c", 0.25, 0.25, 0.25], ["Hg", "4d", 0.75, 0.75, 0.75], ["Cd", "4b", 0.5, 0.5, 0.5]], "relaxed_in": "r²SCAN", "starting_structure": "a calculated one from the Alexandria database"}, "values": {"mean_charges_e": {"Y": 1.67, "Ag": -0.7, "Hg": -0.96, "Cd": 0.0}, "mean_basin_volumes_Å3": {"Y": 15.8, "Ag": 23.3, "Hg": 26.7, "Cd": 20.9}}, "ground_state": {"method": "r²SCAN", "program": "our DFT code", "energy_above_hull_meV_per_atom": 0, "magnetic_order": "none"}, "run_times": {"this_property": ["Our DFT code, r²SCAN single point with Bader charges (4 atoms, 14×14×14 k-mesh): 17 s on 4 vCPUs (Intel Xeon)."]}}